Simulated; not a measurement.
{"formula": "Ra2La2Cu2Ti2O11", "space_group": "P4/mmm", "property": "relaxed structure and formation energy", "method": {"name": "r²SCAN", "program": "dft", "known_error": "On oxides and halides in our tests, it missed measured formation enthalpies by 0.07 eV per atom and volumes by 1% on average."}, "notes": ["A learned potential took the relaxation's first steps, and DFT finished it. No distortion of lower symmetry was looked for, except any that an order of spins or orbitals brings, so the crystal may be unstable against one.", "The values with spin–orbit coupling rest on a further run, with no atom moved and the spins started along c. All the others leave it out.", "The hull is built from a list of measured and predicted phases of these elements, in the same method. Most of those were relaxed by a learned potential and then loosely by DFT, which in a few left the potential's cell as it was.", "In our tests the cohesive energies of 22 transition metals missed by 0.4 eV per atom on average, and a compound carries its elements' errors in proportion.", "A label such as La1 counts that element's sites, in the structure's order.", "Our list of phases has no other structure of this formula, so none was compared.", "Nearly all the compounds of Ra from which the hull is built are copies of like elements' compounds, so a missing competing phase is likelier than usual.", "Radium has no stable isotope, so this crystal is radioactive.", "Its gap is called direct or indirect in the zone of the magnetic cell, which is twice as large as the crystal's primitive cell and folds its bands.", "r²SCAN can choose the wrong magnetic order, or give one to a crystal that really has none."], "caution": "Some of these results are doubtful; see the notes after them.", "structure": {"cell": {"a": 3.946, "c": 16.209}, "sites": [["Ra", "2g", 0, 0, 0.2637], ["La", "1a", 0, 0, 0], ["La", "1b", 0, 0, 0.5], ["Cu", "2h", 0.5, 0.5, 0.393], ["Ti", "2h", 0.5, 0.5, 0.1242], ["O", "1c", 0.5, 0.5, 0], ["O", "2h", 0.5, 0.5, 0.2379], ["O", "4i", 0, 0.5, 0.1123], ["O", "4i", 0, 0.5, 0.403]], "relaxed_in": "r²SCAN", "before_relaxation": {"source": "a guess, made by putting other elements into another crystal's structure, with its cell estimated from like compounds, by learned potentials and a fit to DFT's volumes", "space_group": "P4/mmm", "cell": {"a": 3.964, "c": 16.184}, "sites": [["Ra", "2g", 0, 0, 0.2695], ["La", "1a", 0, 0, 0], ["La", "1b", 0, 0, 0.5], ["Cu", "2h", 0.5, 0.5, 0.3974], ["Ti", "2h", 0.5, 0.5, 0.1229], ["O", "1c", 0.5, 0.5, 0], ["O", "2h", 0.5, 0.5, 0.2369], ["O", "4i", 0, 0.5, 0.1104], ["O", "4i", 0, 0.5, 0.4027]]}}, "values": {"formation_energy_eV_per_atom": -2.904, "energy_above_hull_meV_per_atom": 0, "cohesive_energy_eV_per_atom": 6.02, "band_gap_eV": 0.41, "gap_is_direct": false, "least_direct_gap_eV": 1.04, "density_g_per_cm3": 7.43, "volume_Å3_per_atom": 13.28, "magnetic_order": "antiferromagnetic", "kind_of_order_is_decided_in_this_method": true, "net_moment_μB_per_formula_unit": 0.0, "formation_energy_with_spin_orbit_eV_per_atom": -2.904, "band_gap_with_spin_orbit_eV": 0.39, "dimensions_of_bonding": 3, "is_polar": false, "nearest_neighbours_Å": {"Ti–O": 1.84, "Cu–O": 1.98, "La–O": 2.52, "Ra–O": 2.82}, "neighbours": {"Ra": "12 O (4 at 2.82, 4 at 3.00 and 4 at 3.15 Å) [distorted RaO₁₂ cuboctahedron]", "La1": "12 O (8 at 2.68 and 4 at 2.79 Å) [LaO₁₂ cuboctahedron]", "La2": "8 O at 2.52 Å [LaO₈ cube]", "Cu": "5 O (4 at 1.98 and 1 at 2.51 Å) [CuO₅ square pyramid]", "Ti": "6 O (1 at 1.84, 4 at 1.98 and 1 at 2.01 Å) [TiO₆ octahedron, angles 84 to 96°]", "O1": "2 Ti at 2.01 Å (180° apart) and 4 La at 2.79 Å", "O2": "1 Ti at 1.84 Å, 1 Cu at 2.51 Å (Ti–O–Cu 180°) and 4 Ra at 2.82 Å", "O3": "2 Ti at 1.98 Å (169° apart), 2 La at 2.68 Å and 2 Ra at 3.15 Å", "O4": "2 Cu at 1.98 Å (171° apart), 2 La at 2.52 Å and 2 Ra at 3.00 Å"}, "shortest_distances_of_other_pairs_Å": {"La–Cu": 3.29, "La–Ti": 3.44, "Cu–Cu": 3.47, "Ra–Cu": 3.49, "Ra–Ti": 3.59, "Ra–La": 3.83, "Ra–Ra": 3.95, "La–La": 3.95, "Ti–Ti": 3.95}, "lowest_mixture_of_other_formulas": [{"formula": "La2TiO5", "space_group": "Pnma", "share_of_atoms": 0.421, "formation_energy_eV_per_atom": -3.678, "structure_is_from": "the Materials Project"}, {"formula": "Ra2TiO4", "space_group": "P2_1/c", "share_of_atoms": 0.368, "formation_energy_eV_per_atom": -3.189, "structure_is_by_analogy": true}, {"formula": "CuO", "space_group": "C2/c", "share_of_atoms": 0.21, "formation_energy_eV_per_atom": -0.771, "structure_is_from": "the Materials Project"}], "energy_above_that_mixture_meV_per_atom": -18}, "notes_on_the_results": {"notes": ["Through its 12 O, Ra shares faces with 4 Ra, 2 La, 4 Cu and 4 Ti, and corners with 4 Ra and 8 La. Through its 12 O, La1 shares faces with 2 Ra, 4 La and 8 Ti, and corners with 8 Ra and 4 La. Through its 8 O, La2 shares faces with 2 Ra, edges with 4 La and 8 Cu, and corners with 8 Ra. Through its 5 O, Cu shares faces with 4 Ra, edges with 4 La, and corners with 4 Cu (Cu–O–Cu 171°) and 1 Ti. Through its 6 O, Ti shares faces with 4 Ra and 4 La, and corners with 1 Cu and 5 Ti (Ti–O–Ti 169 to 180°).", "The formation energy is relative to bcc Ra, double hcp La, fcc Cu, ω-Ti (lower in r²SCAN than its usual form) and O₂ molecules.", "The relaxed crystal is itself among the listed phases, one built by analogy with a form of Ba₂La₂Cu₂Ti₂O₁₁.", "Without a U, the gap in r²SCAN of a compound with moments on an open d shell can be several times too narrow."]}, "run_times": {"relaxation_and_ground_state": ["The learned potential PET-MAD, first guess at the structure, which DFT may not use (19 atoms): 17 s on 4 vCPUs (Intel Xeon).", "r²SCAN single point, 11 runs (19 atoms): from 18 s (72 k-points, light settings) to 7.8 min (72 k-points, spin-polarised, light settings) on 4 vCPUs, summing to 27 min.", "r²SCAN single point, 9 runs (spin-polarised): from 33 s (38 atoms, 49 k-points, light settings) to 69 s (19 atoms, 324 k-points) on 16 vCPUs (Intel Xeon), summing to 7.6 min.", "r²SCAN relaxation, 5 runs (spin-polarised): from 88 s (19 atoms, 196 k-points, 5 steps) to 7.2 min (19 atoms, 196 k-points, 9 steps) on 16 vCPUs (Intel Xeon), summing to 19 min.", "r²SCAN single point with band energies, 7 runs (38 atoms, spin-polarised): from 52 s (100 k-points, bands at 10 k-points) to 2.1 min (100 k-points, bands at 45 k-points) on 16 vCPUs, summing to 9.4 min.", "r²SCAN+SOC single point with band energies (38 atoms, 25 k-points, bands at 11 k-points): 6.3 min on 16 vCPUs (Intel Xeon).", "Together these used 13 vCPU-hours."]}}